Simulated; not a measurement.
{"material": "amorphous Hf₀.₇Nb₀.₃O₁.₅₆N₀.₃₉ on GaN", "family": "amorphous insulators on GaN and silicon carbide", "design": {"channel": "GaN", "host": "Hf", "guest": "Nb", "share": 0.3, "nitrogen": 0.2}, "what": "one periodic stack of amorphous Hf₀.₇Nb₀.₃O₁.₅₆N₀.₃₉ and GaN(0001), with two interfaces", "formula": "Ga120Hf25Nb11H18N135O64", "method": "Quenched from the melt with the learned potential PET-MAD, and partly relaxed in r²SCAN with the channel's inner planes held. The barriers use this stack's line-up, HSE06 edges for the channel, and dielectric-dependent PBE0 edges for the vibrating glass. The channel is two mirrored halves, whose backs are capped with hydrogen and face each other across a gap.", "check_against_measurements": {"summary": "Barriers for holes were compared with 18 photoemission values from three groups, mostly of simple oxides on GaN. A change of insulator within one group's values was 0.63 eV off, against 1.03 eV for predicting no change, but among the metal oxides alone it was hardly better than predicting no change. Barriers for electrons failed the same check (1.6 eV off, no better than no change), and oxynitrides, the interface's own dipole and the other properties are unchecked.", "properties": {"barrier for holes": {"bar": "missed, with an error in a change of 0.63 eV, where 0.5 was allowed and predicting no change gives 1.03", "least_change_taken_as_resolved": "0.65 eV"}}, "failed": {"barrier for electrons": "an error in a change of 1.63 eV, against a bar of 0.50 and 1.60 for predicting no change"}}, "known_limit": "Against 12 measured cases on GaN and SiC, ten of this method's conduction edges were within about 0.8 eV, as often high as low. MgO's was about 3 eV too low, and that of an oxide of Al and Ti 1.5 eV too high. So a change in the barrier for electrons between insulators was no better than predicting none.", "caveats": ["By our own rule, a cell is partly crystallised if its cations' strongest Bragg peak is over half a perfect crystal's. Glassy ones have 0.15 to 0.4 of it, and some lie between.", "The hybrid's gaps of these glasses can miss those of real films by about 2 eV either way. Silica's is 9.9 eV against a measured 8.9 (Afanas'ev and Stesmans, 2000), and MgO's barriers on GaN are 2.3 eV for holes and 0.1 for electrons, against a measured 1.2 and 2.8 (Supardan and colleagues, 2019)."], "against_photoemission": "This very pair wasn't compared. In the check's HfO₂ on GaN, the barrier for holes is 0.31 eV above the median of 2 series of measurements (whose values span 1.3 eV). Nitrogen moves the valence edge, and this design may miss by another amount.", "quench_ps": 13.8, "partly_crystallised": false, "strongest_bragg_peak_of_the_cations": 0.307, "barriers_ev": {"electrons": 1.138, "holes": -0.186}, "r2scan_gap_at_one_k_point_ev": 2.009, "largest_force_left_ev_angstrom": 0.494, "structure_from_learned_potential": {"lattice_angstrom": [[9.567, 5.524, 0.0], [-9.567, 5.524, 0.0], [0.0, 0.0, 46.943]], "sites_fractional": [["Ga", 0.997, 0.5039, 0.5986], ["Ga", 0.1659, 0.8365, 0.5911], ["Ga", 0.0028, 0.0141, 0.6002], ["Ga", 0.1652, 0.3392, 0.5963], ["Ga", 0.3399, 0.6686, 0.5979], ["Ga", 0.3385, 0.17, 0.6001], ["Ga", 0.4954, 0.4981, 0.5967], ["Ga", 0.6688, 0.838, 0.595], ["Ga", 0.4994, 0.9961, 0.5973], ["Ga", 0.6668, 0.3386, 0.5929], ["Ga", 0.8323, 0.6772, 0.6019], ["Ga", 0.8314, 0.1755, 0.5971], ["N", 0.169, 0.6689, 0.5859], ["N", 0.334, 0.0034, 0.5843], ["N", 0.173, 0.1724, 0.5856], ["N", 0.3324, 0.5021, 0.5828], ["N", 0.5001, 0.8332, 0.5824], ["N", 0.4962, 0.3326, 0.5829], ["N", 0.6649, 0.6662, 0.5846], ["N", 0.8364, 0.0094, 0.5838], ["N", 0.6619, 0.1661, 0.5835], ["N", 0.8365, 0.5128, 0.5842], ["N", 0.0004, 0.8423, 0.5856], ["N", 0.9984, 0.3403, 0.5832], ["Ga", 0.1672, 0.665, 0.5422], ["Ga", 0.3353, 0.0026, 0.5418], ["Ga", 0.1678, 0.167, 0.5432], ["Ga", 0.3335, 0.5002, 0.5419], ["Ga", 0.4999, 0.833, 0.5416], ["Ga", 0.4983, 0.3329, 0.5417], ["Ga", 0.6667, 0.6658, 0.5427], ["Ga", 0.8344, 0.0018, 0.5423], ["Ga", 0.6664, 0.1657, 0.5418], ["Ga", 0.835, 0.5033, 0.5425], ["Ga", 0.9975, 0.8342, 0.5425], ["Ga", 0.9996, 0.3341, 0.542], ["N", 0.0, 0.5, 0.5287], ["N", 0.1667, 0.8333, 0.5287], ["N", 0.0, 0.0, 0.5287], ["N", 0.1667, 0.3333, 0.5287], ["N", 0.3333, 0.6667, 0.5287], ["N", 0.3333, 0.1667, 0.5287], ["N", 0.5, 0.5, 0.5287], ["N", 0.6667, 0.8333, 0.5287], ["N", 0.5, 0.0, 0.5287], ["N", 0.6667, 0.3333, 0.5287], ["N", 0.8333, 0.6667, 0.5287], ["N", 0.8333, 0.1667, 0.5287], ["Ga", 0.0, 0.5, 0.487], ["Ga", 0.1667, 0.8333, 0.487], ["Ga", 0.0, 0.0, 0.487], ["Ga", 0.1667, 0.3333, 0.487], ["Ga", 0.3333, 0.6667, 0.487], ["Ga", 0.3333, 0.1667, 0.487], ["Ga", 0.5, 0.5, 0.487], ["Ga", 0.6667, 0.8333, 0.487], ["Ga", 0.5, 0.0, 0.487], ["Ga", 0.6667, 0.3333, 0.487], ["Ga", 0.8333, 0.6667, 0.487], ["Ga", 0.8333, 0.1667, 0.487], ["N", 0.1667, 0.6667, 0.4734], ["N", 0.3333, 1.0, 0.4734], ["N", 0.1667, 0.1667, 0.4734], ["N", 0.3333, 0.5, 0.4734], ["N", 0.5, 0.8333, 0.4734], ["N", 0.5, 0.3333, 0.4734], ["N", 0.6667, 0.6667, 0.4734], ["N", 0.8333, 1.0, 0.4734], ["N", 0.6667, 0.1667, 0.4734], ["N", 0.8333, 0.5, 0.4734], ["N", 0.0, 0.8333, 0.4734], ["N", 1.0, 0.3333, 0.4734], ["Ga", 0.1667, 0.6667, 0.4317], ["Ga", 0.3333, 1.0, 0.4317], ["Ga", 0.1667, 0.1667, 0.4317], ["Ga", 0.3333, 0.5, 0.4317], ["Ga", 0.5, 0.8333, 0.4317], ["Ga", 0.5, 0.3333, 0.4317], ["Ga", 0.6667, 0.6667, 0.4317], ["Ga", 0.8333, 1.0, 0.4317], ["Ga", 0.6667, 0.1667, 0.4317], ["Ga", 0.8333, 0.5, 0.4317], ["Ga", 0.0, 0.8333, 0.4317], ["Ga", 1.0, 0.3333, 0.4317], ["N", 0.0, 0.5, 0.4181], ["N", 0.1667, 0.8333, 0.4181], ["N", 0.0, 0.0, 0.4181], ["N", 0.1667, 0.3333, 0.4181], ["N", 0.3333, 0.6667, 0.4181], ["N", 0.3333, 0.1667, 0.4181], ["N", 0.5, 0.5, 0.4181], ["N", 0.6667, 0.8333, 0.4181], ["N", 0.5, 0.0, 0.4181], ["N", 0.6667, 0.3333, 0.4181], ["N", 0.8333, 0.6667, 0.4181], ["N", 0.8333, 0.1667, 0.4181], ["Ga", 0.0, 0.5, 0.3764], ["Ga", 0.1667, 0.8333, 0.3764], ["Ga", 0.0, 0.0, 0.3764], ["Ga", 0.1667, 0.3333, 0.3764], ["Ga", 0.3333, 0.6667, 0.3764], ["Ga", 0.3333, 0.1667, 0.3764], ["Ga", 0.5, 0.5, 0.3764], ["Ga", 0.6667, 0.8333, 0.3764], ["Ga", 0.5, 0.0, 0.3764], ["Ga", 0.6667, 0.3333, 0.3764], ["Ga", 0.8333, 0.6667, 0.3764], ["Ga", 0.8333, 0.1667, 0.3764], ["N", 0.1667, 0.6667, 0.3628], ["N", 0.3333, 1.0, 0.3628], ["N", 0.1667, 0.1667, 0.3628], ["N", 0.3333, 0.5, 0.3628], ["N", 0.5, 0.8333, 0.3628], ["N", 0.5, 0.3333, 0.3628], ["N", 0.6667, 0.6667, 0.3628], ["N", 0.8333, 1.0, 0.3628], ["N", 0.6667, 0.1667, 0.3628], ["N", 0.8333, 0.5, 0.3628], ["N", 0.0, 0.8333, 0.3628], ["N", 1.0, 0.3333, 0.3628], ["H", 0.3333, 1.0, 0.341], ["H", 0.1667, 0.1667, 0.341], ["H", 0.3333, 0.5, 0.341], ["H", 0.5, 0.8333, 0.341], ["H", 0.6667, 0.6667, 0.341], ["H", 0.6667, 0.1667, 0.341], ["H", 0.8333, 0.5, 0.341], ["H", 0.0, 0.8333, 0.341], ["H", 1.0, 0.3333, 0.341], ["Ga", 0.9943, 0.4942, 0.9972], ["Ga", 0.1667, 0.8321, 0.9984], ["Ga", 0.0006, 0.9962, 0.0017], ["Ga", 0.1656, 0.333, 0.0023], ["Ga", 0.3268, 0.6607, 0.9987], ["Ga", 0.3332, 0.1674, 0.0025], ["Ga", 0.4966, 0.4982, 0.0035], ["Ga", 0.6676, 0.8281, 0.9994], ["Ga", 0.4979, 0.0012, 0.9998], ["Ga", 0.6637, 0.3284, 0.0019], ["Ga", 0.8301, 0.6575, 0.9982], ["Ga", 0.8343, 0.1619, 0.0001], ["N", 0.1613, 0.6622, 0.0126], ["N", 0.3321, 0.9989, 0.014], ["N", 0.1654, 0.1657, 0.0148], ["N", 0.3309, 0.5009, 0.0151], ["N", 0.4981, 0.8305, 0.0111], ["N", 0.5007, 0.3338, 0.0154], ["N", 0.6679, 0.6641, 0.0141], ["N", 0.8313, 0.9937, 0.014], ["N", 0.6667, 0.1614, 0.014], ["N", 0.832, 0.4955, 0.0137], ["N", 0.997, 0.8258, 0.0124], ["N", 0.9971, 0.3307, 0.0136], ["Ga", 0.1655, 0.6657, 0.0544], ["Ga", 0.333, 0.9992, 0.0554], ["Ga", 0.1665, 0.1667, 0.0561], ["Ga", 0.3328, 0.5008, 0.0561], ["Ga", 0.4997, 0.8326, 0.0543], ["Ga", 0.5006, 0.3335, 0.0564], ["Ga", 0.6681, 0.6671, 0.0554], ["Ga", 0.8328, 0.9991, 0.0554], ["Ga", 0.6668, 0.1656, 0.0554], ["Ga", 0.8341, 0.5001, 0.055], ["Ga", 0.9996, 0.8314, 0.0547], ["Ga", 0.9992, 0.3337, 0.0551], ["N", 0.0, 0.5, 0.069], ["N", 0.1667, 0.8333, 0.069], ["N", 0.0, 0.0, 0.069], ["N", 0.1667, 0.3333, 0.069], ["N", 0.3333, 0.6667, 0.069], ["N", 0.3333, 0.1667, 0.069], ["N", 0.5, 0.5, 0.069], ["N", 0.6667, 0.8333, 0.069], ["N", 0.5, 0.0, 0.069], ["N", 0.6667, 0.3333, 0.069], ["N", 0.8333, 0.6667, 0.069], ["N", 0.8333, 0.1667, 0.069], ["Ga", 0.0, 0.5, 0.1107], ["Ga", 0.1667, 0.8333, 0.1107], ["Ga", 0.0, 0.0, 0.1107], ["Ga", 0.1667, 0.3333, 0.1107], ["Ga", 0.3333, 0.6667, 0.1107], ["Ga", 0.3333, 0.1667, 0.1107], ["Ga", 0.5, 0.5, 0.1107], ["Ga", 0.6667, 0.8333, 0.1107], ["Ga", 0.5, 0.0, 0.1107], ["Ga", 0.6667, 0.3333, 0.1107], ["Ga", 0.8333, 0.6667, 0.1107], ["Ga", 0.8333, 0.1667, 0.1107], ["N", 0.1667, 0.6667, 0.1243], ["N", 0.3333, 1.0, 0.1243], ["N", 0.1667, 0.1667, 0.1243], ["N", 0.3333, 0.5, 0.1243], ["N", 0.5, 0.8333, 0.1243], ["N", 0.5, 0.3333, 0.1243], ["N", 0.6667, 0.6667, 0.1243], ["N", 0.8333, 1.0, 0.1243], ["N", 0.6667, 0.1667, 0.1243], ["N", 0.8333, 0.5, 0.1243], ["N", 0.0, 0.8333, 0.1243], ["N", 1.0, 0.3333, 0.1243], ["Ga", 0.1667, 0.6667, 0.166], ["Ga", 0.3333, 1.0, 0.166], ["Ga", 0.1667, 0.1667, 0.166], ["Ga", 0.3333, 0.5, 0.166], ["Ga", 0.5, 0.8333, 0.166], ["Ga", 0.5, 0.3333, 0.166], ["Ga", 0.6667, 0.6667, 0.166], ["Ga", 0.8333, 1.0, 0.166], ["Ga", 0.6667, 0.1667, 0.166], ["Ga", 0.8333, 0.5, 0.166], ["Ga", 0.0, 0.8333, 0.166], ["Ga", 1.0, 0.3333, 0.166], ["N", 0.0, 0.5, 0.1796], ["N", 0.1667, 0.8333, 0.1796], ["N", 0.0, 0.0, 0.1796], ["N", 0.1667, 0.3333, 0.1796], ["N", 0.3333, 0.6667, 0.1796], ["N", 0.3333, 0.1667, 0.1796], ["N", 0.5, 0.5, 0.1796], ["N", 0.6667, 0.8333, 0.1796], ["N", 0.5, 0.0, 0.1796], ["N", 0.6667, 0.3333, 0.1796], ["N", 0.8333, 0.6667, 0.1796], ["N", 0.8333, 0.1667, 0.1796], ["Ga", 0.0, 0.5, 0.2213], ["Ga", 0.1667, 0.8333, 0.2213], ["Ga", 0.0, 0.0, 0.2213], ["Ga", 0.1667, 0.3333, 0.2213], ["Ga", 0.3333, 0.6667, 0.2213], ["Ga", 0.3333, 0.1667, 0.2213], ["Ga", 0.5, 0.5, 0.2213], ["Ga", 0.6667, 0.8333, 0.2213], ["Ga", 0.5, 0.0, 0.2213], ["Ga", 0.6667, 0.3333, 0.2213], ["Ga", 0.8333, 0.6667, 0.2213], ["Ga", 0.8333, 0.1667, 0.2213], ["N", 0.1667, 0.6667, 0.2349], ["N", 0.3333, 1.0, 0.2349], ["N", 0.1667, 0.1667, 0.2349], ["N", 0.3333, 0.5, 0.2349], ["N", 0.5, 0.8333, 0.2349], ["N", 0.5, 0.3333, 0.2349], ["N", 0.6667, 0.6667, 0.2349], ["N", 0.8333, 1.0, 0.2349], ["N", 0.6667, 0.1667, 0.2349], ["N", 0.8333, 0.5, 0.2349], ["N", 0.0, 0.8333, 0.2349], ["N", 1.0, 0.3333, 0.2349], ["H", 0.3333, 1.0, 0.2567], ["H", 0.1667, 0.1667, 0.2567], ["H", 0.3333, 0.5, 0.2567], ["H", 0.5, 0.8333, 0.2567], ["H", 0.6667, 0.6667, 0.2567], ["H", 0.6667, 0.1667, 0.2567], ["H", 0.8333, 0.5, 0.2567], ["H", 0.0, 0.8333, 0.2567], ["H", 1.0, 0.3333, 0.2567], ["O", 0.8194, 0.2083, 0.8474], ["Hf", 0.4767, 0.1863, 0.9331], ["O", 0.6815, 0.6862, 0.902], ["N", 0.5847, 0.2003, 0.6789], ["Hf", 0.7973, 0.4372, 0.9354], ["O", 0.2023, 0.854, 0.9601], ["O", 0.0143, 0.5297, 0.8459], ["Hf", 0.6944, 0.1127, 0.7032], ["O", 0.1484, 0.3614, 0.6347], ["O", 0.6506, 0.6193, 0.7333], ["O", 0.5093, 0.6139, 0.8458], ["O", 0.2321, 0.9085, 0.6797], ["Hf", 0.3406, 0.4638, 0.8697], ["O", 0.6756, 0.7949, 0.9596], ["Nb", 0.1311, 0.4675, 0.8198], ["N", 0.1303, 0.3209, 0.7981], ["O", 0.7359, 0.4731, 0.8363], ["Hf", 0.5278, 0.0008, 0.8763], ["O", 0.3585, 0.992, 0.9057], ["O", 0.8439, 0.7403, 0.6391], ["O", 0.181, 0.6605, 0.9108], ["O", 0.1841, 0.3545, 0.9629], ["Hf", 0.5656, 0.9831, 0.7672], ["Nb", 0.9652, 0.0938, 0.9358], ["O", 0.9582, 0.6522, 0.7102], ["N", 0.936, 0.868, 0.6956], ["O", 0.5514, 0.4016, 0.9262], ["Hf", 0.7561, 0.0118, 0.8253], ["O", 0.7532, 0.1145, 0.744], ["O", 0.5851, 0.8652, 0.802], ["O", 0.6482, 0.7323, 0.6835], ["Hf", 0.1824, 0.002, 0.8894], ["O", 0.5426, 0.2383, 0.8017], ["O", 0.4755, 0.3973, 0.87], ["O", 0.8421, 0.5439, 0.8951], ["N", 0.1551, 0.324, 0.6884], ["Nb", 0.815, 0.3837, 0.658], ["O", 0.2783, 0.6228, 0.803], ["O", 0.2489, 0.1121, 0.797], ["O", 0.1613, 0.9084, 0.7425], ["O", 0.9244, 0.0614, 0.7979], ["Hf", 0.1325, 0.4767, 0.9338], ["N", 0.1458, 0.3176, 0.8526], ["O", 0.5236, 0.8927, 0.9151], ["O", 0.9691, 0.5186, 0.6386], ["N", 0.8015, 0.0347, 0.6803], ["O", 0.49, 0.072, 0.7399], ["Hf", 0.6648, 0.5595, 0.862], ["Hf", 0.3245, 0.8223, 0.9358], ["N", 0.9895, 0.0536, 0.6394], ["Hf", 0.521, 0.8069, 0.6617], ["O", 0.095, 0.7971, 0.8779], ["Hf", 0.963, 0.2349, 0.8767], ["Hf", 0.1129, 0.1547, 0.8211], ["O", 0.2702, 0.5946, 0.8556], ["N", 0.7903, 0.6073, 0.9575], ["O", 0.4767, 0.514, 0.964], ["Nb", 0.4947, 0.6496, 0.7248], ["Nb", 0.0832, 0.8394, 0.7066], ["O", 0.6523, 0.3, 0.963], ["Hf", 0.3899, 0.0797, 0.8235], ["Hf", 0.9817, 0.2165, 0.6626], ["N", 0.3436, 0.5015, 0.7415], ["Hf", 0.3156, 0.4705, 0.6626], ["N", 0.8399, 0.1291, 0.96], ["Hf", 0.7699, 0.6556, 0.7003], ["Hf", 0.5206, 0.3436, 0.6628], ["O", 0.3275, 0.4932, 0.9117], ["Hf", 0.9309, 0.2269, 0.7759], ["Nb", 0.4233, 0.029, 0.665], ["O", 0.7975, 0.7599, 0.8507], ["O", 0.388, 0.6431, 0.6894], ["O", 0.6681, 0.3605, 0.6316], ["O", 0.4297, 0.4121, 0.6893], ["O", 0.5069, 0.9372, 0.6906], ["O", 0.2285, 0.0806, 0.8507], ["O", 0.3907, 0.9674, 0.7895], ["N", 0.9715, 0.4688, 0.9568], ["N", 0.4681, 0.9459, 0.6361], ["Hf", 0.4385, 0.7446, 0.8324], ["O", 0.3694, 0.6529, 0.6365], ["O", 0.4946, 0.014, 0.9589], ["Nb", 0.0275, 0.6056, 0.8809], ["O", 0.0243, 0.013, 0.9628], ["O", 0.0911, 0.2588, 0.9158], ["O", 0.5279, 0.8125, 0.7436], ["O", 0.2938, 0.2006, 0.7342], ["O", 0.3827, 0.8975, 0.8468], ["Nb", 0.8469, 0.902, 0.6603], ["Nb", 0.6477, 0.629, 0.9416], ["N", 0.6602, 0.1981, 0.9137], ["O", 0.6773, 0.8555, 0.634], ["O", 0.3756, 0.1589, 0.6406], ["O", 0.3003, 0.1851, 0.9121], ["O", 0.9335, 0.3868, 0.7991], ["N", 0.8163, 0.0559, 0.9064], ["O", 0.9926, 0.4123, 0.8987], ["O", 0.9934, 0.9656, 0.9045], ["O", 0.3581, 0.2054, 0.9643], ["O", 0.2981, 0.653, 0.9588], ["Hf", 0.3341, 0.3493, 0.9375], ["O", 0.7258, 0.4809, 0.6784], ["Nb", 0.2228, 0.3218, 0.7259], ["Nb", 0.6788, 0.0614, 0.9332], ["Hf", 0.3266, 0.0725, 0.7585], ["O", 0.7191, 0.1299, 0.7966], ["O", 0.4567, 0.45, 0.6352], ["O", 0.0462, 0.2523, 0.7423], ["O", 0.9326, 0.0495, 0.8526], ["Hf", 0.7229, 0.3024, 0.8223], ["N", 0.6309, 0.9039, 0.8598], ["Hf", 0.798, 0.88, 0.8806], ["O", 0.8408, 0.2394, 0.6351], ["O", 0.87, 0.3062, 0.6883], ["O", 0.5628, 0.1639, 0.8515]]}, "structure_after_r2scan": {"lattice_angstrom": [[9.567, 5.524, 0.0], [-9.567, 5.524, 0.0], [0.0, 0.0, 46.943]], "sites_fractional": [["Ga", 0.9973, 0.5028, 0.5989], ["Ga", 0.1671, 0.8363, 0.592], ["Ga", 0.0028, 0.0125, 0.6007], ["Ga", 0.1659, 0.3383, 0.597], ["Ga", 0.3407, 0.6674, 0.5983], ["Ga", 0.3395, 0.1691, 0.6006], ["Ga", 0.495, 0.4964, 0.597], ["Ga", 0.6694, 0.8372, 0.5954], ["Ga", 0.4984, 0.9942, 0.5981], ["Ga", 0.6676, 0.3379, 0.5933], ["Ga", 0.8321, 0.676, 0.6016], ["Ga", 0.8316, 0.1741, 0.5976], ["N", 0.1695, 0.6682, 0.5859], ["N", 0.3346, 0.003, 0.5843], ["N", 0.1737, 0.1719, 0.5858], ["N", 0.3324, 0.5009, 0.5829], ["N", 0.5005, 0.8325, 0.5826], ["N", 0.4971, 0.3316, 0.5829], ["N", 0.6641, 0.6651, 0.5845], ["N", 0.8368, 0.0086, 0.5838], ["N", 0.6619, 0.1648, 0.5838], ["N", 0.8374, 0.5118, 0.5841], ["N", 0.0014, 0.8417, 0.5855], ["N", 0.9989, 0.3393, 0.5835], ["Ga", 0.1672, 0.665, 0.5425], ["Ga", 0.3353, 0.0026, 0.5422], ["Ga", 0.168, 0.1671, 0.5436], ["Ga", 0.3333, 0.5, 0.5421], ["Ga", 0.4999, 0.833, 0.5419], ["Ga", 0.4983, 0.3327, 0.542], ["Ga", 0.6663, 0.6657, 0.5429], ["Ga", 0.8344, 0.0019, 0.5426], ["Ga", 0.6662, 0.1655, 0.5422], ["Ga", 0.835, 0.5033, 0.5426], ["Ga", 0.9979, 0.8344, 0.5428], ["Ga", 0.9998, 0.334, 0.5424], ["N", 0.0, 0.5, 0.5287], ["N", 0.1667, 0.8333, 0.5287], ["N", 0.0, 0.0, 0.5287], ["N", 0.1667, 0.3333, 0.5287], ["N", 0.3333, 0.6667, 0.5287], ["N", 0.3333, 0.1667, 0.5287], ["N", 0.5, 0.5, 0.5287], ["N", 0.6667, 0.8333, 0.5287], ["N", 0.5, 0.0, 0.5287], ["N", 0.6667, 0.3333, 0.5287], ["N", 0.8333, 0.6667, 0.5287], ["N", 0.8333, 0.1667, 0.5287], ["Ga", 0.0, 0.5, 0.487], ["Ga", 0.1667, 0.8333, 0.487], ["Ga", 0.0, 0.0, 0.487], ["Ga", 0.1667, 0.3333, 0.487], ["Ga", 0.3333, 0.6667, 0.487], ["Ga", 0.3333, 0.1667, 0.487], ["Ga", 0.5, 0.5, 0.487], ["Ga", 0.6667, 0.8333, 0.487], ["Ga", 0.5, 0.0, 0.487], ["Ga", 0.6667, 0.3333, 0.487], ["Ga", 0.8333, 0.6667, 0.487], ["Ga", 0.8333, 0.1667, 0.487], ["N", 0.1667, 0.6667, 0.4734], ["N", 0.3333, 1.0, 0.4734], ["N", 0.1667, 0.1667, 0.4734], ["N", 0.3333, 0.5, 0.4734], ["N", 0.5, 0.8333, 0.4734], ["N", 0.5, 0.3333, 0.4734], ["N", 0.6667, 0.6667, 0.4734], ["N", 0.8333, 1.0, 0.4734], ["N", 0.6667, 0.1667, 0.4734], ["N", 0.8333, 0.5, 0.4734], ["N", 0.0, 0.8333, 0.4734], ["N", 1.0, 0.3333, 0.4734], ["Ga", 0.1667, 0.6667, 0.4317], ["Ga", 0.3333, 1.0, 0.4317], ["Ga", 0.1667, 0.1667, 0.4317], ["Ga", 0.3333, 0.5, 0.4317], ["Ga", 0.5, 0.8333, 0.4317], ["Ga", 0.5, 0.3333, 0.4317], ["Ga", 0.6667, 0.6667, 0.4317], ["Ga", 0.8333, 1.0, 0.4317], ["Ga", 0.6667, 0.1667, 0.4317], ["Ga", 0.8333, 0.5, 0.4317], ["Ga", 0.0, 0.8333, 0.4317], ["Ga", 1.0, 0.3333, 0.4317], ["N", 0.0, 0.5, 0.4181], ["N", 0.1667, 0.8333, 0.4181], ["N", 0.0, 0.0, 0.4181], ["N", 0.1667, 0.3333, 0.4181], ["N", 0.3333, 0.6667, 0.4181], ["N", 0.3333, 0.1667, 0.4181], ["N", 0.5, 0.5, 0.4181], ["N", 0.6667, 0.8333, 0.4181], ["N", 0.5, 0.0, 0.4181], ["N", 0.6667, 0.3333, 0.4181], ["N", 0.8333, 0.6667, 0.4181], ["N", 0.8333, 0.1667, 0.4181], ["Ga", 0.0, 0.5, 0.3764], ["Ga", 0.1667, 0.8333, 0.3764], ["Ga", 0.0, 0.0, 0.3764], ["Ga", 0.1667, 0.3333, 0.3764], ["Ga", 0.3333, 0.6667, 0.3764], ["Ga", 0.3333, 0.1667, 0.3764], ["Ga", 0.5, 0.5, 0.3764], ["Ga", 0.6667, 0.8333, 0.3764], ["Ga", 0.5, 0.0, 0.3764], ["Ga", 0.6667, 0.3333, 0.3764], ["Ga", 0.8333, 0.6667, 0.3764], ["Ga", 0.8333, 0.1667, 0.3764], ["N", 0.1667, 0.6667, 0.3628], ["N", 0.3333, 1.0, 0.3628], ["N", 0.1667, 0.1667, 0.3628], ["N", 0.3333, 0.5, 0.3628], ["N", 0.5, 0.8333, 0.3628], ["N", 0.5, 0.3333, 0.3628], ["N", 0.6667, 0.6667, 0.3628], ["N", 0.8333, 1.0, 0.3628], ["N", 0.6667, 0.1667, 0.3628], ["N", 0.8333, 0.5, 0.3628], ["N", 0.0, 0.8333, 0.3628], ["N", 1.0, 0.3333, 0.3628], ["H", 0.3333, 1.0, 0.341], ["H", 0.1667, 0.1667, 0.341], ["H", 0.3333, 0.5, 0.341], ["H", 0.5, 0.8333, 0.341], ["H", 0.6667, 0.6667, 0.341], ["H", 0.6667, 0.1667, 0.341], ["H", 0.8333, 0.5, 0.341], ["H", 0.0, 0.8333, 0.341], ["H", 1.0, 0.3333, 0.341], ["Ga", 0.9954, 0.4944, 0.9985], ["Ga", 0.1682, 0.8322, 0.9988], ["Ga", 0.0013, 0.9959, 0.0014], ["Ga", 0.1664, 0.3336, 0.002], ["Ga", 0.3291, 0.6625, 0.9991], ["Ga", 0.3345, 0.1679, 0.0015], ["Ga", 0.4972, 0.4989, 0.0024], ["Ga", 0.6685, 0.8265, 0.9979], ["Ga", 0.5001, 0.0006, 0.0005], ["Ga", 0.6639, 0.3288, 0.0014], ["Ga", 0.83, 0.6569, 0.9976], ["Ga", 0.8353, 0.1605, 0.9995], ["N", 0.1634, 0.6629, 0.0131], ["N", 0.3343, 0.0006, 0.014], ["N", 0.1668, 0.1659, 0.0143], ["N", 0.3322, 0.5012, 0.0149], ["N", 0.5011, 0.8307, 0.0114], ["N", 0.5008, 0.3342, 0.0149], ["N", 0.6685, 0.664, 0.0135], ["N", 0.8316, 0.9919, 0.0136], ["N", 0.6689, 0.1628, 0.0138], ["N", 0.8316, 0.4956, 0.0138], ["N", 0.9977, 0.8253, 0.0123], ["N", 0.9975, 0.3291, 0.0138], ["Ga", 0.1659, 0.666, 0.0546], ["Ga", 0.3333, 0.9998, 0.0553], ["Ga", 0.1667, 0.1667, 0.0557], ["Ga", 0.3332, 0.5008, 0.0559], ["Ga", 0.5005, 0.8326, 0.0543], ["Ga", 0.5005, 0.3337, 0.0559], ["Ga", 0.668, 0.6671, 0.055], ["Ga", 0.8325, 0.9987, 0.055], ["Ga", 0.6674, 0.1662, 0.0552], ["Ga", 0.8336, 0.5002, 0.055], ["Ga", 0.9994, 0.831, 0.0545], ["Ga", 0.9992, 0.3332, 0.0551], ["N", 0.0, 0.5, 0.069], ["N", 0.1667, 0.8333, 0.069], ["N", 0.0, 0.0, 0.069], ["N", 0.1667, 0.3333, 0.069], ["N", 0.3333, 0.6667, 0.069], ["N", 0.3333, 0.1667, 0.069], ["N", 0.5, 0.5, 0.069], ["N", 0.6667, 0.8333, 0.069], ["N", 0.5, 0.0, 0.069], ["N", 0.6667, 0.3333, 0.069], ["N", 0.8333, 0.6667, 0.069], ["N", 0.8333, 0.1667, 0.069], ["Ga", 0.0, 0.5, 0.1107], ["Ga", 0.1667, 0.8333, 0.1107], ["Ga", 0.0, 0.0, 0.1107], ["Ga", 0.1667, 0.3333, 0.1107], ["Ga", 0.3333, 0.6667, 0.1107], ["Ga", 0.3333, 0.1667, 0.1107], ["Ga", 0.5, 0.5, 0.1107], ["Ga", 0.6667, 0.8333, 0.1107], ["Ga", 0.5, 0.0, 0.1107], ["Ga", 0.6667, 0.3333, 0.1107], ["Ga", 0.8333, 0.6667, 0.1107], ["Ga", 0.8333, 0.1667, 0.1107], ["N", 0.1667, 0.6667, 0.1243], ["N", 0.3333, 1.0, 0.1243], ["N", 0.1667, 0.1667, 0.1243], ["N", 0.3333, 0.5, 0.1243], ["N", 0.5, 0.8333, 0.1243], ["N", 0.5, 0.3333, 0.1243], ["N", 0.6667, 0.6667, 0.1243], ["N", 0.8333, 1.0, 0.1243], ["N", 0.6667, 0.1667, 0.1243], ["N", 0.8333, 0.5, 0.1243], ["N", 0.0, 0.8333, 0.1243], ["N", 1.0, 0.3333, 0.1243], ["Ga", 0.1667, 0.6667, 0.166], ["Ga", 0.3333, 1.0, 0.166], ["Ga", 0.1667, 0.1667, 0.166], ["Ga", 0.3333, 0.5, 0.166], ["Ga", 0.5, 0.8333, 0.166], ["Ga", 0.5, 0.3333, 0.166], ["Ga", 0.6667, 0.6667, 0.166], ["Ga", 0.8333, 1.0, 0.166], ["Ga", 0.6667, 0.1667, 0.166], ["Ga", 0.8333, 0.5, 0.166], ["Ga", 0.0, 0.8333, 0.166], ["Ga", 1.0, 0.3333, 0.166], ["N", 0.0, 0.5, 0.1796], ["N", 0.1667, 0.8333, 0.1796], ["N", 0.0, 0.0, 0.1796], ["N", 0.1667, 0.3333, 0.1796], ["N", 0.3333, 0.6667, 0.1796], ["N", 0.3333, 0.1667, 0.1796], ["N", 0.5, 0.5, 0.1796], ["N", 0.6667, 0.8333, 0.1796], ["N", 0.5, 0.0, 0.1796], ["N", 0.6667, 0.3333, 0.1796], ["N", 0.8333, 0.6667, 0.1796], ["N", 0.8333, 0.1667, 0.1796], ["Ga", 0.0, 0.5, 0.2213], ["Ga", 0.1667, 0.8333, 0.2213], ["Ga", 0.0, 0.0, 0.2213], ["Ga", 0.1667, 0.3333, 0.2213], ["Ga", 0.3333, 0.6667, 0.2213], ["Ga", 0.3333, 0.1667, 0.2213], ["Ga", 0.5, 0.5, 0.2213], ["Ga", 0.6667, 0.8333, 0.2213], ["Ga", 0.5, 0.0, 0.2213], ["Ga", 0.6667, 0.3333, 0.2213], ["Ga", 0.8333, 0.6667, 0.2213], ["Ga", 0.8333, 0.1667, 0.2213], ["N", 0.1667, 0.6667, 0.2349], ["N", 0.3333, 1.0, 0.2349], ["N", 0.1667, 0.1667, 0.2349], ["N", 0.3333, 0.5, 0.2349], ["N", 0.5, 0.8333, 0.2349], ["N", 0.5, 0.3333, 0.2349], ["N", 0.6667, 0.6667, 0.2349], ["N", 0.8333, 1.0, 0.2349], ["N", 0.6667, 0.1667, 0.2349], ["N", 0.8333, 0.5, 0.2349], ["N", 0.0, 0.8333, 0.2349], ["N", 1.0, 0.3333, 0.2349], ["H", 0.3333, 1.0, 0.2567], ["H", 0.1667, 0.1667, 0.2567], ["H", 0.3333, 0.5, 0.2567], ["H", 0.5, 0.8333, 0.2567], ["H", 0.6667, 0.6667, 0.2567], ["H", 0.6667, 0.1667, 0.2567], ["H", 0.8333, 0.5, 0.2567], ["H", 0.0, 0.8333, 0.2567], ["H", 1.0, 0.3333, 0.2567], ["O", 0.7908, 0.215, 0.8577], ["Hf", 0.4777, 0.1965, 0.9313], ["O", 0.6887, 0.6853, 0.897], ["N", 0.5857, 0.1971, 0.6786], ["Hf", 0.8095, 0.44, 0.9356], ["O", 0.2072, 0.8553, 0.961], ["O", 0.9866, 0.503, 0.8458], ["Hf", 0.6949, 0.1104, 0.7035], ["O", 0.1493, 0.3585, 0.6353], ["O", 0.6421, 0.6187, 0.7342], ["O", 0.4751, 0.6213, 0.844], ["O", 0.2318, 0.9053, 0.6821], ["Hf", 0.316, 0.4773, 0.8696], ["O", 0.6731, 0.7893, 0.9579], ["Nb", 0.0992, 0.4475, 0.8183], ["N", 0.1101, 0.3087, 0.7961], ["O", 0.7183, 0.4826, 0.837], ["Hf", 0.5866, 0.0468, 0.8736], ["O", 0.3484, 0.9984, 0.9101], ["O", 0.8413, 0.7397, 0.638], ["O", 0.1855, 0.6719, 0.9129], ["O", 0.1852, 0.3604, 0.9629], ["Hf", 0.5511, 0.9744, 0.7689], ["Nb", 0.9577, 0.0806, 0.9349], ["O", 0.9492, 0.6439, 0.7118], ["N", 0.9324, 0.8604, 0.6955], ["O", 0.5494, 0.4109, 0.9237], ["Hf", 0.7331, 0.9233, 0.8187], ["O", 0.7377, 0.1071, 0.7449], ["O", 0.5464, 0.8221, 0.7996], ["O", 0.6484, 0.7282, 0.6824], ["Hf", 0.1851, 0.004, 0.8894], ["O", 0.56, 0.2314, 0.8011], ["O", 0.4501, 0.4093, 0.8677], ["O", 0.8806, 0.5564, 0.8989], ["N", 0.1558, 0.3162, 0.6889], ["Nb", 0.8161, 0.3831, 0.6587], ["O", 0.2447, 0.6165, 0.8057], ["O", 0.2553, 0.1229, 0.7977], ["O", 0.1458, 0.8984, 0.7446], ["O", 0.9279, 0.0386, 0.7966], ["Hf", 0.1414, 0.4917, 0.9357], ["N", 0.1323, 0.3287, 0.8502], ["O", 0.5284, 0.9121, 0.9115], ["O", 0.9701, 0.5148, 0.6386], ["N", 0.8033, 0.0327, 0.6808], ["O", 0.4733, 0.0607, 0.741], ["Hf", 0.6296, 0.5715, 0.857], ["Hf", 0.3323, 0.8338, 0.9355], ["N", 0.9882, 0.0508, 0.6395], ["Hf", 0.5193, 0.8026, 0.662], ["O", 0.1074, 0.801, 0.8743], ["Hf", 0.9571, 0.2358, 0.8777], ["Hf", 0.1078, 0.1533, 0.8214], ["O", 0.2517, 0.6224, 0.8616], ["N", 0.7896, 0.6088, 0.9568], ["O", 0.4799, 0.5134, 0.9631], ["Nb", 0.4825, 0.6417, 0.7259], ["Nb", 0.0771, 0.8308, 0.708], ["O", 0.6501, 0.3066, 0.9625], ["Hf", 0.3946, 0.0908, 0.8249], ["Hf", 0.9826, 0.2133, 0.6629], ["N", 0.3287, 0.4934, 0.7418], ["Hf", 0.3175, 0.4656, 0.6636], ["N", 0.838, 0.1244, 0.9596], ["Hf", 0.7625, 0.6496, 0.7017], ["Hf", 0.5224, 0.341, 0.6628], ["O", 0.3188, 0.4948, 0.9122], ["Hf", 0.9084, 0.1963, 0.7769], ["Nb", 0.4204, 0.0235, 0.6662], ["O", 0.7672, 0.7747, 0.841], ["O", 0.3858, 0.6398, 0.6894], ["O", 0.6714, 0.363, 0.6316], ["O", 0.4385, 0.4165, 0.6891], ["O", 0.5106, 0.9361, 0.6905], ["O", 0.2272, 0.0863, 0.8512], ["O", 0.3802, 0.9612, 0.7915], ["N", 0.9751, 0.4722, 0.9585], ["N", 0.4564, 0.937, 0.6362], ["Hf", 0.4046, 0.7554, 0.8332], ["O", 0.3728, 0.6477, 0.6363], ["O", 0.5048, 0.012, 0.9599], ["Nb", 0.0498, 0.6126, 0.8794], ["O", 0.0221, 0.0082, 0.9626], ["O", 0.0862, 0.243, 0.9158], ["O", 0.5168, 0.8081, 0.7432], ["O", 0.2804, 0.1921, 0.7351], ["O", 0.4046, 0.9313, 0.8487], ["Nb", 0.8452, 0.8985, 0.6608], ["Nb", 0.6489, 0.624, 0.939], ["N", 0.6676, 0.209, 0.9143], ["O", 0.6756, 0.8585, 0.6339], ["O", 0.3762, 0.1543, 0.6406], ["O", 0.3031, 0.1954, 0.91], ["O", 0.9043, 0.3589, 0.7994], ["N", 0.8081, 0.0488, 0.9049], ["O", 0.0165, 0.4186, 0.8993], ["O", 0.9896, 0.9567, 0.9037], ["O", 0.3576, 0.2063, 0.9631], ["O", 0.3077, 0.6615, 0.9594], ["Hf", 0.329, 0.3501, 0.9366], ["O", 0.7256, 0.4786, 0.6786], ["Nb", 0.2038, 0.3082, 0.7278], ["Nb", 0.6749, 0.0664, 0.9342], ["Hf", 0.3135, 0.063, 0.7597], ["O", 0.7146, 0.0843, 0.7993], ["O", 0.4523, 0.4407, 0.6347], ["O", 0.0229, 0.2294, 0.7415], ["O", 0.94, 0.055, 0.8529], ["Hf", 0.7243, 0.3149, 0.8266], ["N", 0.6367, 0.9081, 0.8562], ["Hf", 0.8019, 0.8897, 0.8788], ["O", 0.8391, 0.236, 0.6354], ["O", 0.8704, 0.3036, 0.6885], ["O", 0.5531, 0.1937, 0.8539]]}, "definitions": "The barrier for holes is the channel's valence edge less the insulator's, and that for electrons is the insulator's conduction edge less the channel's. By our own rule, the glass's valence edge passes over one filled level for every 20 anions, which in oxides usually puts it 0.2 to 0.7 eV under the highest, and with nitrogen can put it further. Its conduction edge passes over up to as many empty levels that are spread over fewer than ten atoms.", "run_times": ["r²SCAN and HSE06 on the channel's crystal (4 atoms): 11 s on 16 vCPUs (Intel Xeon).", "melt, quench and vibrations of the glass with PET-MAD, 6 runs (100 atoms): 852 to 2,712 s each on 4 vCPUs (AMD EPYC, Intel Xeon).", "r²SCAN relaxation of the glass in the DFT code, 6 runs (100 atoms): 165 to 1,984 s each on 16 vCPUs (AMD EPYC, Intel Xeon).", "levels of the glass in the DFT code, once with HSE06 and twice with dielectric-dependent PBE0, 6 runs (100 atoms): 348 to 822 s each on 16 vCPUs (AMD EPYC, Intel Xeon).", "melt and quench of the insulator on the channel with PET-MAD, 10 runs (283 atoms): 808 to 1,957 s each on 16 vCPUs (AMD EPYC, Intel Xeon).", "r²SCAN relaxation of the stack in the DFT code, 10 runs (373 atoms): 467 to 1,221 s each on 16 vCPUs (Intel Xeon)."]}